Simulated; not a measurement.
{"step": "Al(N(CH3)2)* → Al* + N(CH3)2*", "face": "IrAl(110)", "about": "Part of a network of reactions for the thermal atomic layer deposition of IrAl on itself. The slab was cut from the crystal at rev-vdW-DF2's lattice (a = 3.006 Å), and is 6.5 Å thick, with its lowest 50% of atoms held and Al and Ir outermost. In rev-vdW-DF2 it had the lowest surface energy, by only 1 to 3%, of 8 endings of 5 low-index faces that aren't polar, each in its smallest cell, at chemical potentials midway between those of the film's equilibria with its two neighbouring solids. In rev-vdW-DF2's tests of this slab with Cl, CO and an adatom, a finer k-mesh than the energies' moved an energy of adsorption by up to 0.04 eV (2.2%), a wider cell (where the site was the same) by 0.02 eV (1.0%), and more held layers by 0.08 eV (4.1%), where the percentages are of those energies' mean size.", "method": "Plane-wave PAW DFT in our DFT code. rev-vdW-DF2 made the structures and vibrations, from starts that learned potentials proposed, and r²SCAN+rVV10, optB88-vdW and RPBE are single points on those structures. optB88-vdW is close kin to rev-vdW-DF2, so their agreement shows little, and RPBE has no dispersion, so it binds large fragments too weakly. A star marks what is adsorbed. Each fragment is alone in its cell on a clean face, where a film that grows is crowded and rough. Energies are electronic, with no zero-point energy unless they say so. The slab is Al32Ir32, with its lowest 32 atoms held, in a cell of 1.02 nm² by 25 Å, with a dipole correction. Its k-mesh is 2×2 shifted for structures and 3×3 for energies, which are extrapolated from a Gaussian smearing of 0.2 eV. Each energy had a search for lower electronic states. rev-vdW-DF2's also tested for a magnet, and the other methods have spin only where it found one. Wavenumbers are with the slab held still, so by the reduced mass the stretch of a bond to one of its atoms is too low, by up to about half where that atom is much the lighter. Reactants and products are each at their lowest found, and apart, from runs that aren't among those timed here. Atoms count as bonded within 1.22 times the sum of their covalent radii plus 0.1 Å, and hollows of different stacking aren't told apart.", "search": "The learned potential PET-MAD began 18 scans and 40 guesses with the bonds half made, and refined the lowest, which it also tried at 24 other places. Another learned potential climbed from 32 copies of the lowest tops. DFT tried 1 of the lowest paths, and a lower one may exist. Moves between sites and conformers are taken to be faster than the step. One calculator jumped between all these structures, which is the likely cause of any warning on its trajectory's energy.", "known_errors": ["Against 15 barriers of small molecules on Ru, Rh, Ir and NiAl, derived from measurements (three are those of functionals that match molecular beams, one of them RPBE), the mean absolute error was 0.41 eV (46% of the mean size) in rev-vdW-DF2, 0.50 (55%) in r²SCAN+rVV10, 0.35 (39%) in optB88-vdW and 0.16 (18%) in RPBE. On average rev-vdW-DF2 put the 7 from the gas 0.56 eV (77%) too low, the 5 splittings on the surface 0.29 eV (31%) too low and the 3 recombinations 0.28 eV (22%) too high. In rev-vdW-DF2, 29 differences between them of over 0.2 eV (0.87 on average) were 58% off, and 86% had the right sign. So rev-vdW-DF2 missed our pass mark (0.2 eV and 25%, with differences under 50% off and 85% right in sign). RPBE met it. Trends between faces are barely tested. No measured case had a halogen, a precursor or a large ligand, or was on Mo or a silicide.", "In all 26 whole reactions that were checked against tabulated enthalpies (of metal halides, carbonyls and RuO₄), all four methods put the way from the gaseous precursor to the film too far uphill, by a mean 1.6 to 1.9 eV a molecule (47% to 57% of the mean size). Their spread doesn't show this error, and how it's shared among the steps is unknown.", "A random 162 steps were searched again on PET-MAD alone, about three times as hard and from another seed. In rev-vdW-DF2 its top was over 0.1 eV lower (about 14% of a typical barrier) in 24, and that much higher in 11. Only 10 of the lower ones were converged saddles that lead to the products, and those were at most 0.5 eV lower.", "As a test of the program alone, VASP made r²SCAN+rVV10 single points on the same structures for 1099 steps of smaller fragments without spin. Its barriers differed from our DFT code's by a mean 0.004 eV (0.6% of their mean size), and by at most 0.03."], "outcome": "The top is a saddle that was converged on DFT's forces, with a negative curvature along its mode. DFT relaxations from its two sides gave the structures before and after it. Those could stop at 0.05 eV/Å, so either may be a shelf and no true minimum.", "top_above_the_reactants_eV": {"rev-vdW-DF2": 1.3, "r²SCAN+rVV10": 1.42, "optB88-vdW": 1.33, "RPBE": 1.9, "range": "0.60 eV, 40% of their mean size (0.12 eV without RPBE)"}, "reaction_energy_eV": {"rev-vdW-DF2": 0.85, "r²SCAN+rVV10": 0.92, "optB88-vdW": 0.9, "RPBE": 1.48, "range": "0.63 eV, 61% of their mean size (0.07 eV without RPBE)", "signs": "agree"}, "rates": {"about": "By transition-state theory, at kT/h over the highest in free energy of the top and the two sides, with no tunnelling, diffusion or count of equivalent paths. Where two fragments meet, a constant is per site, and is to be multiplied by both coverages. The adsorbate's atoms vibrate harmonically on a rigid slab, with imaginary modes and those under 50 cm⁻¹ raised to that, which understates the entropy of what is loosely bound.", "°C": [200, 300, 400], "forward": {"rev-vdW-DF2_zero_point_change_to_the_top_eV": -0.03, "rev-vdW-DF2_prefactor_over_the_top_at_300_°C_per_s": "2.3e+11", "log10_rate_constant_per_s": {"rev-vdW-DF2": [-2.2, 0.2, 1.8], "r²SCAN+rVV10": [-3.4, -0.8, 1.0], "optB88-vdW": [-2.5, -0.1, 1.6], "RPBE": [-8.5, -5.0, -2.6], "range": [6.3, 5.2, 4.4], "range_without_RPBE": [1.2, 1.0, 0.8]}}, "backward": {"rev-vdW-DF2_zero_point_change_to_the_top_eV": -0.03, "rev-vdW-DF2_prefactor_over_the_top_at_300_°C_per_s": "8.5e+12", "log10_rate_constant_per_s": {"rev-vdW-DF2": [8.3, 9.1, 9.7], "r²SCAN+rVV10": [7.8, 8.8, 9.4], "optB88-vdW": [8.5, 9.3, 9.9], "RPBE": [8.8, 9.5, 10.1], "range": [1.0, 0.7, 0.7], "range_without_RPBE": [0.7, 0.5, 0.5]}}}, "in_rev-vdW-DF2": {"apart": {"Al(N(CH3)2)*": "Al to 2 Al and 2 Ir", "Al*": "Al to 2 Al and 2 Ir", "N(CH3)2*": "N to 1 Al and 1 Ir"}, "along_the_path": {"before": {"eV_against_the_top_on_the_structures_mesh": -1.16, "parting_Al1–N6_Å": 1.89, "bonded": "Al to 2 Al and 2 Ir; N to 1 Al"}, "top": {"eV_against_the_top_on_the_structures_mesh": 0.0, "parting_Al1–N6_Å": 2.62, "bonded": "Al to 2 Al and 2 Ir; N to 1 Al"}, "after": {"eV_against_the_top_on_the_structures_mesh": -0.31, "parting_Al1–N6_Å": 3.4, "bonded": "Al to 2 Al and 2 Ir; N to 1 Al and 1 Ir"}}, "at_the_top": {"bonds_to_the_slab_Å": {"Al1–Ir(s)": [2.43, 2.44], "Al1–Al(s)": [2.66, 2.97], "N6–Al(s)": [1.99]}, "own_bonds_Å": {"C2–N6": 1.47, "N6–C7": 1.47}, "bader_charge_e": 0.57, "bader_charges_e": {"Al1": 1.25, "C2": 0.3, "N6": -1.28, "C7": 0.3}, "work_function_eV": {"clean": 5.22, "with_it": 4.31}, "d_band_centre_of_the_bonded_atoms_when_clean_eV": -1.69, "largest_move_of_a_slab_atom_Å": 0.14, "wavenumbers_cm-1": "218i 98 123 147 196 221 242 255 271 308 325 472 883 1007 1059 1093 1108 1184 1372 1385 1398 1419 1426 1445 2832 2853 2899 2936 2948 2974", "structure_Å": "Al1 0.00 0.00 1.72; C2 2.43 -2.31 2.68; H3 1.77 -2.23 3.57; H4 3.45 -2.52 3.04; H5 2.10 -3.17 2.07; N6 2.39 -1.07 1.89; C7 2.93 0.01 2.74; H8 2.84 0.99 2.26; H9 3.99 -0.17 2.98; H10 2.37 0.07 3.70; Al(s) 1.68 -1.19 0.03; Al(s) -1.94 1.34 -0.08; Ir(s) 0.72 1.34 -0.19; Ir(s) -1.02 -1.17 -0.15"}}, "run_times": ["a search for a fragment's poses with the learned potential PET-MAD (74 atoms): 549 s on 16 vCPUs (AMD EPYC).", "a search for a step's saddles with the learned potential PET-MAD (74 atoms): 903 s on 16 vCPUs (Intel Xeon).", "rev-vdW-DF2 search for a saddle and its ends in our DFT code, with the learned potential PET-MAD choosing the steps (74 atoms): 863 s on 16 vCPUs (Intel Xeon).", "rev-vdW-DF2 relaxation of a slab in our DFT code (64 atoms): 18 s on 16 vCPUs (AMD EPYC).", "rev-vdW-DF2 single point on a slab in our DFT code, with a search for lower electronic states, 3 runs (64 to 74 atoms): 13 to 173 s each on 16 vCPUs (AMD EPYC).", "r²SCAN+rVV10 single point on a slab in our DFT code, with a search for lower electronic states, 2 runs (64 to 74 atoms): 79 to 285 s each on 16 vCPUs (AMD EPYC, Intel Xeon).", "optB88-vdW single point on a slab in our DFT code, with a search for lower electronic states, 2 runs (64 to 74 atoms): 30 to 74 s each on 16 vCPUs (AMD EPYC, Intel Xeon).", "RPBE single point on a slab in our DFT code, with a search for lower electronic states, 2 runs (64 to 74 atoms): 19 to 26 s each on 16 vCPUs (AMD EPYC).", "searches for saddles and their ends with a learned potential, and not DFT (74 atoms): 6 s on one shared H100.", "rev-vdW-DF2 force constants of an adsorbate by finite differences in our DFT code, 2 runs (74 atoms): 454 to 517 s each on 16 vCPUs (Intel Xeon)."]}